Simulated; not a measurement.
{"formula": "Co6ZnAs4", "space_group": "P-6m2", "property": "electric field gradients and quadrupole couplings", "method": {"name": "r²SCAN", "program": "dft", "known_error": "In our tests on 74 crystals, none a known magnet or with a U, 83 quadrupole couplings lay typically 10% from the measured ones, but small ones can be far off, and in four salts with nearly degenerate d orbitals Fe's Mössbauer splittings were mostly 1.6 to 3 times too large."}, "notes": ["The gradients are for atoms at rest. Vzz is the tensor's principal value of largest size. A coupling is the size of eQVzz/h, for the isotope's tabulated quadrupole moment Q (Stone, IAEA, INDC(NDS)-0833, 2021). A site's number counts its element's sites in the structure's order.", "The gradients are those of the magnetic state, whose order, uneven filling of the orbitals or slight distortion can give a site a gradient or an asymmetry that the structure's symmetry forbids. Where it makes a site's atoms differ, the largest is given. An NQR line leaves out the hyperfine field of that order, which would split it.", "The remaining notes are on the crystal's structure and ground state.", "r²SCAN puts the magnetic metals Cr, Fe and Co too low in energy beside many of their compounds, so one that has been made can seem unstable, most of all where that element is among its competing phases.", "r²SCAN can give a metal moments that are too large, or that the real one lacks, and can choose the wrong order."], "caution": "Some of these results are doubtful; see the notes after them.", "structure": {"cell": {"a": 6.849, "c": 3.415}, "sites": [["Co", "3j", 0.5358, 0.4642, 0], ["Co", "3k", 0.1973, 0.8027, 0.5], ["Zn", "1a", 0, 0, 0], ["As", "1c", "1/3", "2/3", 0], ["As", "3k", 0.817, 0.183, 0.5]], "relaxed_in": "r²SCAN", "starting_structure": "a calculated one from the Alexandria database"}, "values": {"sites": {"Co1": {"Vzz_1e21_V_per_m2": 2.21, "asymmetry": 0.78, "isotope": "59Co", "quadrupole_coupling_size_MHz": 22.5, "highest_NQR_line_MHz": 4.51}, "Co2": {"Vzz_1e21_V_per_m2": -3.07, "asymmetry": 0.06, "isotope": "59Co", "quadrupole_coupling_size_MHz": 31.2, "highest_NQR_line_MHz": 6.68}, "Zn": {"Vzz_1e21_V_per_m2": -0.18, "asymmetry": 0.0, "isotope": "67Zn", "quadrupole_coupling_size_MHz": 0.544, "highest_NQR_line_MHz": 0.163}, "As1": {"Vzz_1e21_V_per_m2": -2.39, "asymmetry": 0.0, "Vzz_axis": "along c", "isotope": "75As", "quadrupole_coupling_size_MHz": 18.0, "highest_NQR_line_MHz": 9.0}, "As2": {"Vzz_1e21_V_per_m2": -10.7, "asymmetry": 0.57, "Vzz_axis": "at right angles to c", "isotope": "75As", "quadrupole_coupling_size_MHz": 80.6, "highest_NQR_line_MHz": 42.4}}}, "ground_state": {"method": "r²SCAN", "program": "dft", "energy_above_hull_meV_per_atom": 116, "magnetic_order": "ferromagnetic", "kind_of_order_is_decided_in_this_method": false}, "notes_on_the_results": {"notes": ["By Löwdin's projections, As1's p orbital along the axis of Vzz holds 1.28 electrons, and the two across it 1.29 each on average; As2's p orbital along the axis of Vzz holds 1.32 electrons, and the two across it 1.25 each on average. These counts move charge from anions to cations, so they compare only between sites with like neighbours, and to about 0.03 electron. In our tests an imbalance of under 0.2 electron followed the gradient poorly.", "At Co1, Co2 and Zn, a coarser mesh of k-points may change the gradient by up to a quarter, or by 0.04 × 10²¹ V/m² where it is small.", "The remaining notes are on the crystal's structure and ground state.", "The magnetic order is undecided, since the lowest states are too close to rank with confidence."]}, "run_times": {"this_property": ["r²SCAN single point with electric field gradients, 2 runs (11 atoms, spin-polarised): 81 s (960 k-points) and 1.8 min (1,900 k-points) on 16 vCPUs.", "r²SCAN single point (11 atoms, 1,024 k-points, spin-polarised): 84 s on 16 vCPUs (AMD EPYC).", "Together these used 73 vCPU-minutes."]}}